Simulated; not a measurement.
{"formula": "Zn2Sn3O8", "space_group": "C2/m", "property": "orbital make-up of the electronic states", "method": {"name": "r²SCAN, with Löwdin's projections of the states", "program": "our DFT code", "known_error": "In our tests on 61 crystals, our DFT code and VASP agreed within 0.05 eV on a centre and 1 point on a share nine times in ten, but another choice of orbitals often changes a share by 10 to 60% of itself, and typically moves a centre by 0.1 eV, or by 0.3 for an early metal's d and 0.7 for a metal's p."}, "notes": ["Our DFT code projects the states on free atoms' orbitals, made orthogonal by Löwdin's method, and our own script averages over energy, so counts and shares are approximate.", "A shell's centre is the mean energy of the middle 80% of its filled states, over all its element's atoms, and its marks are the means around their 10% and 90% points. Its count includes its share of the bonds, so a formally empty shell has one too.", "What a shell has below the lowest energy that is counted, as in the 2s bands of N, O and F, is left out, so its count can be short.", "In our tests against measurement (in arXiv:1505.05245 and arXiv:2007.11150), r²SCAN put the d states of Zn and Cd 1.6 to 3.2 eV too high.", "Energies are from the valence-band top, and states are counted down to −12 eV, or −17 for Zn 3d and Sn 5s. A shell may have gaps between its marks, so its centre is a mean and needn't be a level. Weight in a distant band can pull a mark far out, and the centre too.", "The shares of the highest filled and the lowest empty state are means over any states that are degenerate with them. Those within 0.3 eV can differ, since a flatter band nearby can outweigh that state.", "These states are calculated without spin–orbit coupling, which would split Sn 5p.", "The remaining notes are on the crystal's structure and ground state.", "The gap of an oxide of Zn, Cd, In or tetravalent Sn in r²SCAN is often half the real one."], "caution": "Some of these results are doubtful; see the notes after them.", "values": {"filled_shells": {"Zn 3d": {"electrons_per_atom": 9.9, "centre_eV": -4.21, "lower_mark_eV": -5.2, "upper_mark_eV": -2.0}, "Sn 5s": {"electrons_per_atom": 0.7, "centre_eV": -6.46, "lower_mark_eV": -7.4, "upper_mark_eV": -3.9}, "Sn 5p": {"electrons_per_atom": 0.9, "centre_eV": -3.84, "lower_mark_eV": -5.5, "upper_mark_eV": -2.0}, "O 2p": {"electrons_per_atom": 5.1, "centre_eV": -2.49, "lower_mark_eV": -5.8, "upper_mark_eV": -0.5}}, "shares_within_0.3_eV_of_the_valence_band_top_percent": {"O 2p": 95, "Zn 3d": 3, "the rest": 1}, "shares_within_0.3_eV_of_the_conduction_band_bottom_percent": {"Sn 5s": 34, "O 2p": 13, "Sn 5p": 1, "the rest": 52}, "shares_of_the_highest_filled_state_percent": {"O 2p": 96, "Zn 3d": 3, "the rest": 1}, "shares_of_the_lowest_empty_state_percent": {"Sn 5s": 35, "O 2p": 8, "the rest": 56}}, "structure": {"cell": {"a": 10.149, "b": 6.315, "c": 5.4, "beta": 111.95}, "sites": [["Zn", "4i", 0.3298, 0, 0.8698], ["Sn", "2a", 0, 0, 0], ["Sn", "4h", 0, 0.262, 0.5], ["O", "4i", 0.115, 0, 0.7416], ["O", "4i", 0.3823, 0, 0.2626], ["O", "8j", 0.1106, 0.2366, 0.2538]], "relaxed_in": "r²SCAN", "starting_structure": "a calculated one from the Alexandria database"}, "ground_state": {"method": "r²SCAN", "program": "our DFT code", "energy_above_hull_meV_per_atom": 84, "magnetic_order": "none"}, "notes_on_the_results": {"notes": ["The rest of the states lies in shells that aren't named, such as most elements' outer s, or in no orbital, as between the atoms. At the conduction-band bottom it is so large that the named shells are a poor description. Most metals' empty p shells aren't projected on, so their neighbours' counts and shares take in part of that weight."]}, "run_times": {"this_property": ["Our DFT code, r²SCAN single point with density of states (13 atoms, 5×5×5 k-mesh, 11×11×11 k-mesh for the density of states): 20 s on 16 vCPUs (AMD EPYC)."]}}